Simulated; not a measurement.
{"formula": "VZn2", "space_group": "I4/mmm", "property": "plasma frequency and Fermi velocity", "method": {"name": "r²SCAN", "program": "The DFT code and BoltzTraP2 26.3.1", "known_error": "In our tests on 28 metals, its plasma frequencies missed the measured ones by 13% in the median and were mostly too high, most of all in the magnets Fe and FeSn, at 1.7 and 2.6 times the measured."}, "notes": ["BoltzTraP2 interpolated the bands from 399 irreducible k-points. The sums over the Fermi surface are at 300 K, without spin–orbit coupling, averaged over magnetic domains. The plasma frequency is Drude's, unscreened. All electrons are taken to have one mean free path λ, which isn't calculated. Correlations that make electrons heavier are left out.", "These are the figures of the magnetic order that is given, and can change much with that order.", "The remaining notes are on the crystal's structure and ground state.", "r²SCAN's large moments on V made several metals' volumes over 5% too large in our tests."], "caution": "The crystal's structure or ground state is in some doubt; see the notes after the results.", "structure": {"cell": {"a": 2.627, "c": 12.012}, "sites": [["V", "2a", 0, 0, 0], ["Zn", "4e", 0, 0, 0.3327]], "relaxed_in": "r²SCAN", "starting_structure": "a calculated one from the Alexandria database"}, "values": {"plasma_frequency_eV": 4.37, "rms_fermi_velocity_1e5_m_per_s": 5.77, "resistivity_times_mean_free_path_1e-16_ohm_m2": 17.4, "lowest_plasma_frequency_eV": 3.07, "highest_plasma_frequency_eV": 4.9, "resistivity_times_mean_free_path_along_best_axis_1e-16_ohm_m2": 14.2, "resistivity_times_mean_free_path_along_worst_axis_1e-16_ohm_m2": 31.7}, "ground_state": {"method": "r²SCAN", "program": "dft", "energy_above_hull_meV_per_atom": 0, "magnetic_order": "antiferromagnetic"}, "notes_on_the_results": {"notes": ["The plasma frequency is 4.90 eV in the ab plane and 3.07 along c, with a root mean square of 4.37. On their own k-mesh, these sums have 0.30 states per eV and atom at the Fermi level.", "The resistivity times λ is 14.2 × 10⁻¹⁶ Ω m² in the ab plane and 31.7 along c, with a harmonic mean of 17.4.", "The remaining notes are on the crystal's structure and ground state.", "Only some starts reach its moments, and DFT often gives such a metal moments that the real one lacks, so this one's may not be real.", "In its magnetic order, a distortion strains the crystal by up to 1.0%, which is averaged out in the structure that is given."]}, "run_times": {"this_property": ["r²SCAN single point with band energies, 2 runs (6 atoms, 1,080 k-points, spin-polarised): 11 s (bands at 165 k-points) and 14 s (bands at 399 k-points) on 16 vCPUs (AMD EPYC).", "BoltzTraP2, band interpolation and Boltzmann transport, 2 runs (6 atoms, 6 bands): 8 s (165 irreducible k-points) and 9 s (399 irreducible k-points) on 4 vCPUs (AMD EPYC).", "r²SCAN single point with band energies (6 atoms, 1,080 k-points, bands at 320 k-points, spin-polarised): 13 s on 16 vCPUs (AMD EPYC).", "Together these used 11 vCPU-minutes."]}}